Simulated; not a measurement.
{"formula": "Pt2Ge", "space_group": "Pnma", "property": "relaxed structure and formation energy", "method": {"name": "r²SCAN", "program": "our DFT code", "known_error": "On alloys and other crystals with few anions or none in our tests, it missed measured formation enthalpies by 0.05 eV per atom and volumes by 1.5% on average. Its competing phases and elements may have used any of our builds. Put on one zero, their energies agreed within 0.13 meV per atom in nine of ten, but about one magnetic run in fifty ended in another state."}, "notes": ["A learned potential took the relaxation's first steps, and DFT finished it. No distortion of lower symmetry was looked for, except any that an order of spins or orbitals brings, so the crystal may be unstable against one.", "The values with spin–orbit coupling rest on a further run, with no atom moved. All the others leave it out. In our tests on six compounds, our DFT code and VASP differed by 0.01 eV per atom on average in the coupling's effect on the formation energy.", "The hull is built from a list of measured and predicted phases of these elements, in the same method. Most of those were relaxed by a learned potential and then loosely by DFT, which in a few left the potential's cell as it was.", "In our tests the cohesive energies of 22 transition metals missed by 0.4 eV per atom on average, and a compound carries its elements' errors in proportion.", "The states at the Fermi level are averaged over about 0.1 eV.", "A label such as Pt1 counts that element's sites, in the structure's order.", "The formation energy is relative to fcc Pt and diamond Ge."], "values": {"formation_energy_eV_per_atom": -0.352, "energy_above_hull_meV_per_atom": 76, "cohesive_energy_eV_per_atom": 5.43, "band_gap_eV": 0.0, "states_at_fermi_level_per_eV_per_atom": 0.22, "unenhanced_sommerfeld_coefficient_mJ_per_K2_per_mol_of_atoms": 0.51, "density_g_per_cm3": 16.37, "volume_Å3_per_atom": 15.65, "magnetic_order": "none", "formation_energy_with_spin_orbit_eV_per_atom": -0.304, "band_gap_with_spin_orbit_eV": 0.0, "states_at_fermi_level_with_spin_orbit_per_eV_per_atom": 0.21, "dimensions_of_bonding": 3, "is_polar": false, "nearest_neighbours_Å": {"Pt–Ge": 2.44}, "neighbours": {"Pt1": "5 Ge (1 at 2.48, 2 at 2.61 and 2 at 2.98 Å) and 6 Pt (2 at 2.86, 2 at 2.91 and 2 at 2.97 Å)", "Pt2": "4 Ge (1 at 2.44, 1 at 2.45 and 2 at 2.64 Å) and 6 Pt (2 at 2.86, 2 at 2.87 and 2 at 2.91 Å)", "Ge": "9 Pt (7 at 2.44 to 2.64 and 2 at 2.98 Å)"}, "shortest_distances_of_other_pairs_Å": {"Ge–Ge": 3.53}, "lowest_mixture_of_other_formulas": [{"formula": "Pt5Ge2", "space_group": "C2/c", "share_of_atoms": 0.583, "formation_energy_eV_per_atom": -0.363, "structure_is_from": "OQMD"}, {"formula": "Pt3Ge2", "space_group": "Pnma", "share_of_atoms": 0.417, "formation_energy_eV_per_atom": -0.439, "structure_is_from": "the Materials Project"}], "energy_above_that_mixture_meV_per_atom": 43}, "structure": {"cell": {"a": 6.64, "b": 3.531, "c": 8.007}, "sites": [["Pt", "4c", 0.0401, 0.25, 0.1458], ["Pt", "4c", 0.115, 0.25, 0.6038], ["Ge", "4c", 0.2466, 0.25, 0.8876]], "relaxed_in": "r²SCAN", "before_relaxation": {"source": "a calculated one from the Alexandria database", "space_group": "Pnma", "cell": {"a": 6.723, "b": 3.523, "c": 8.11}, "sites": [["Pt", "4c", 0.0441, 0.25, 0.1468], ["Pt", "4c", 0.114, 0.25, 0.603], ["Ge", "4c", 0.2458, 0.25, 0.8861]]}}, "notes_on_the_results": {"notes": ["The crystal lies 76 meV per atom above another structure of this formula, one built by analogy with a form of Pt₂Si, in space group I4/mmm. That structure has a formation energy of −0.428 eV per atom and 16.6 Å³ per atom, and is listed with 3 atoms in its primitive cell. On its own mesh of k-points, that structure's gap is zero in r²SCAN.", "No lower state came from starting with parallel spins.", "Its electrons could fill whole bands, but these overlap the next by at least 1.69 eV."]}, "run_times": {"relaxation_and_ground_state": ["The learned potential PET-MAD, first guess at the structure, which DFT may not use (12 atoms): 14 s on 4 vCPUs (AMD EPYC).", "Our DFT code, r²SCAN single point, 4 runs (12 atoms): from 12 s (54 k-points, spin-polarised) to 20 s (168 k-points, spin-polarised, light settings) on 4 vCPUs (AMD EPYC), summing to 61 s.", "Our DFT code, r²SCAN single point (12 atoms, 480 k-points): 11 s on 16 vCPUs (AMD EPYC).", "Our DFT code, r²SCAN relaxation (12 atoms, 200 k-points, 7 steps): 14 s on 16 vCPUs (AMD EPYC).", "Our DFT code, r²SCAN single point with band energies (12 atoms, 240 k-points, bands at 226 k-points): 13 s on 16 vCPUs (AMD EPYC).", "Our DFT code, r²SCAN single point with density of states (12 atoms, 108 k-points, 864-point k-mesh for the density of states): 13 s on 16 vCPUs (AMD EPYC).", "Our DFT code, r²SCAN+SOC single point with density of states (12 atoms, 108 k-points, 864-point k-mesh for the density of states): 40 s on 16 vCPUs (AMD EPYC).", "Together these used 29 vCPU-minutes."]}}